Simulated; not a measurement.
{"title": "As in place of N, by its depth in H-covered AlN(0001)-2×2 with N adatoms", "sort": "surface segregation", "process": "epitaxy on AlN from the vapour, or its doping, pretreatment or contamination", "equation": "As (deep) + N (shallow) → As (shallow) + N (deep)", "surface": "H-covered AlN(0001)-2×2 with N adatoms: the face that ends in Al, with one adatom over a hollow and one rest atom in each 2×2 unit. Each dangling bond bears H.", "series": [{"series": "surface segregation, as the crystal changes (dopant: As; its sublattice: anion sites; face: (0001)-2×2 with N adatoms; cover: H)", "what_changes": "the crystal", "here": "AlN"}, {"series": "surface segregation, as the face changes (dopant: As; its sublattice: anion sites; crystal: AlN; cover: H)", "what_changes": "the face", "here": "(0001)-2×2 with N adatoms"}, {"series": "surface segregation, as the dopant changes (its sublattice: anion sites; crystal: AlN; face: (0001)-2×2 with N adatoms; cover: H)", "what_changes": "the dopant", "here": "As"}], "method": {"slab": "The slab has 10 atomic layers, and was built at the bulk's r²SCAN+rVV10 lattice constants. Its lowest two layers are held, as is the underside's ending of H on three dangling bonds in four and BF₃ on the fourth. The top's reconstruction and cover were chosen, and weren't tested against others. The dopant was relaxed from the lattice's sites. No other form, such as an interstitial, was searched for. For this record DFT relaxed all but the 45 held atoms of the slab's 150 (Al₆₀B₃AsN₆₂H₁₅F₉), in a periodic cell of 10.75 by 10.75 Å at 120° (1.00 nm²) that is 27.5 Å high. Any DFT that went into making the slab beforehand, as for its lattice constants, was done in our DFT code, another plane-wave PAW code.", "dft": "Plane-wave PAW DFT in VASP 6.6.1, with a cutoff of 500 eV, a 2×2 mesh of k-points shifted from Γ by 0.5 and 0.5 of a step, Gaussian smearing of 0.02 eV and a dipole correction. The PAW datasets are VASP's Al, As_d, B_GW, F_GW_new, H_GW and N_GW_new, whose projectors are applied in real space on slabs. Structures were converged on r²SCAN+rVV10's own forces, to 0.03 eV/Å unless a doubt says otherwise, by our optimiser, in which a learned potential only chooses the next point. Each energy is then a single point from a fresh start, with its total moment held at a whole number. Where a closed shell on a slab had orbitals that polarise easily, or a narrow gap, a start with opposed moments was tried too, and a triplet if that won, if the gap was narrow or, in r²SCAN+rVV10, if one atom had filled and empty levels close together. A molecule with a small gap was tried at other total moments. Other methods began from r²SCAN+rVV10's moments, and on a slab kept an open shell's total. The lowest state is given, and that search can miss a lower one. The values in HSE06-D3(BJ), rev-vdW-DF2 and RPBE are such single points on r²SCAN+rVV10's structures, and not those methods' own minima or saddles. RPBE has no dispersion term, so can put a state that dispersion binds, as it does a large adsorbed molecule, far too high. Short launches in RPBE start each run, seed its spins, and print the charges of r²SCAN+rVV10's orbitals, which they then hold still. Their energies and forces, of which VASP can warn, aren't used.", "search": "Each slab was relaxed by DFT from the built lattice, with no search for rebuilt forms, so a lower form may exist."}, "known_errors": ["This sort of step missed our check against measurements. Against 6 measured segregation enthalpies on Si(001) and Ge(001), r²SCAN+rVV10 was off by 0.29 eV on average (53% of their mean size), and too low in 4. On the same structures the error was 0.30 eV (53%) in HSE06-D3(BJ), 0.26 eV (47%) in rev-vdW-DF2, 0.28 eV (51%) in RPBE. Of 9 differences over 0.3 eV between those cases, r²SCAN+rVV10 had the right sign in 8, and was off by 0.39 eV (72%) on average. The references are all one laboratory's, from growth that may not have reached equilibrium, and no compound was checked. These checks, and any counts of repeated searches, are from calculations in our DFT code, another code. On our DFT code's structures for 81 cases, VASP's barriers and energies differed from that code's by a mean 0.016 eV in r²SCAN+rVV10 (1.4% of their mean size), by 0.009 eV or less in HSE06-D3(BJ) and RPBE (under 1%), and by 0.031 eV in rev-vdW-DF2 (3%). In the 38 quickest of 64 cases that were repeated whole, r²SCAN+rVV10's values differed by a median 0.013 eV (1%). But three of those searches ended with another path or site, and had values up to fourfold, or 1.5 eV, apart.", "In our DFT code, a finer k-mesh moved barriers and reaction energies by under 0.01 eV on average (under 1%), and by 0.17 eV at most.", "Segregation energies can depend more on the k-mesh than that average, where the dopant gives a carrier. A dopant can also give its carrier to the surface's own states, and its energy then needn't have levelled off by the deep reference's layer. Those tests were in our DFT code.", "Energies are electronic ones, extrapolated to no smearing, with no zero-point, thermal or entropy terms and no spin–orbit coupling. They hold for this slab and coverage, and the slab's size wasn't varied for this case."], "doubts": ["Some of these results are doubtful; see the notes after them."], "values": [{"quantity": "segregation energy to an adatom's place", "definition": "The neutral slab's energy with the As atom there, less that with it in the sixth atomic layer, so it's negative where the shallower site is favoured. There is one As atom to 100 Å² of the face, so neither state is the dilute bulk's. Where a layer has several such sites, the lowest counts. In a covered site the As atom starts bonded to that site's H.", "eV": {"r²SCAN+rVV10": -4.47, "HSE06-D3(BJ)": -4.16, "rev-vdW-DF2": -4.33, "RPBE": -4.44}, "agreement": "The slab's 3 methods with dispersion agree on the sign, and span 0.31 eV, or 7% of r²SCAN+rVV10's value. RPBE, without dispersion, has the same sign as r²SCAN+rVV10."}, {"quantity": "segregation energy to the second atomic layer", "definition": "As for the value before, at this site.", "eV": {"r²SCAN+rVV10": -4.87, "HSE06-D3(BJ)": -4.78, "rev-vdW-DF2": -4.44, "RPBE": -4.45}, "agreement": "The slab's 3 methods with dispersion agree on the sign, and span 0.43 eV, or 9% of r²SCAN+rVV10's value. RPBE, without dispersion, has the same sign as r²SCAN+rVV10."}, {"quantity": "segregation energy to the fourth atomic layer", "definition": "As for the value before, at this site.", "eV": {"r²SCAN+rVV10": -0.42, "HSE06-D3(BJ)": -0.42, "rev-vdW-DF2": -0.39, "RPBE": -0.39}, "agreement": "The slab's 3 methods with dispersion agree on the sign, and span 0.03 eV, or 7% of r²SCAN+rVV10's value. RPBE, without dispersion, has the same sign as r²SCAN+rVV10."}], "notes": ["HSE06-D3(BJ)'s exact exchange is on VASP's coarser grid (PRECFOCK = Fast). "], "states": {"about": "All of these are r²SCAN+rVV10's, unless a key names another method. An atom's number is its place in the cell, and a bonded neighbour is any atom within about 1.3 times the sum of the covalent radii, which at a saddle can be a mere contact. A slab's gap and edges are those of the whole thin slab at its k-points, surface states and underside included, so they aren't the material's own. Those points omit Γ, so they can overstate even the slab's gap, and serve only to compare states. The dipole is the whole cell's, and is positive where its positive end is on top. Bader's charges are from VASP's smooth valence density, in basins that critic2 found, and in tests lay up to 0.23 e from those of our DFT code (about 6% of Si's, and 10% of H's). ", "each": [{"state": "As in an adatom's place", "formula": "Al₆₀B₃AsN₆₂H₁₅F₉", "forms_relaxed_by_dft": 1, "bonded_neighbours_Å": {"As143": "H149 1.49, Al7 2.52, Al6 2.52, Al10 2.52"}, "bader_charges_e": {"As143": -1.17}, "gap_eV": {"r²SCAN+rVV10": 3.52, "HSE06-D3(BJ)": 4.06}, "band_edges_from_the_vacuum_eV": {"r²SCAN+rVV10": {"highest_filled": -5.79, "lowest_empty": -2.27}, "HSE06-D3(BJ)": {"highest_filled": -6.12, "lowest_empty": -2.05}}, "dipole_e_Å": 0.74, "positions_Å": "Al6 3.56 3.15 18.64; Al7 0.95 4.66 18.64; Al10 3.56 6.16 18.64; As143 2.69 4.65 20.47; H149 2.68 4.64 21.96"}, {"state": "As in the second atomic layer", "formula": "Al₆₀B₃AsN₆₂H₁₅F₉", "forms_relaxed_by_dft": 2, "bonded_neighbours_Å": {"As16": "Al4 2.32, Al6 2.32, Al1 2.32, Al28 2.77"}, "bader_charges_e": {"As16": -2.11}, "gap_eV": {"r²SCAN+rVV10": 4.14, "HSE06-D3(BJ)": 4.76}, "band_edges_from_the_vacuum_eV": {"r²SCAN+rVV10": {"highest_filled": -5.99, "lowest_empty": -1.85}, "HSE06-D3(BJ)": {"highest_filled": -6.4, "lowest_empty": -1.64}}, "dipole_e_Å": 0.91, "positions_Å": "Al1 3.32 -0.45 18.83; Al4 6.80 1.55 18.83; Al6 3.32 3.56 18.83; As16 4.48 1.55 18.91; Al28 4.48 1.55 16.14"}, {"state": "As in the fourth atomic layer", "formula": "Al₆₀B₃AsN₆₂H₁₅F₉", "forms_relaxed_by_dft": 2, "bonded_neighbours_Å": {"As42": "Al29 2.24, Al32 2.24, Al28 2.25, Al54 2.27, Al6 3.08"}, "bader_charges_e": {"As42": -2.2}, "gap_eV": {"r²SCAN+rVV10": 3.44, "HSE06-D3(BJ)": 4.02}, "band_edges_from_the_vacuum_eV": {"r²SCAN+rVV10": {"highest_filled": -5.44, "lowest_empty": -2.01}, "HSE06-D3(BJ)": {"highest_filled": -5.79, "lowest_empty": -1.78}}, "dipole_e_Å": 1.02, "positions_Å": "Al6 3.48 3.28 18.64; Al28 4.65 1.26 16.43; Al29 1.47 3.09 16.22; Al32 4.66 4.93 16.22; As42 3.61 3.06 15.57; Al54 3.59 3.10 13.30"}, {"state": "As in the sixth atomic layer", "formula": "Al₆₀B₃AsN₆₂H₁₅F₉", "forms_relaxed_by_dft": 2, "bonded_neighbours_Å": {"As65": "Al77 2.23, Al51 2.23, Al54 2.23, Al55 2.23, Al29 2.96"}, "bader_charges_e": {"As65": -2.22}, "gap_eV": {"r²SCAN+rVV10": 3.73, "HSE06-D3(BJ)": 4.33}, "band_edges_from_the_vacuum_eV": {"r²SCAN+rVV10": {"highest_filled": -5.71, "lowest_empty": -1.98}, "HSE06-D3(BJ)": {"highest_filled": -6.12, "lowest_empty": -1.79}}, "dipole_e_Å": 1.03, "positions_Å": "Al29 1.79 3.10 16.04; Al51 0.74 1.29 13.72; Al54 3.92 3.09 13.79; Al55 0.71 4.94 13.78; As65 1.81 3.13 13.07; Al77 1.79 3.11 10.84"}]}, "notes_on_the_results": {"doubts": ["The slab is bonded otherwise in the state “As in the fourth atomic layer” than in “As in the sixth atomic layer” (Al29–N65 parted), so the energy between them includes that rebuilding."]}, "run_times": ["r²SCAN+rVV10 relaxation in VASP, with the learned potential PET-MAD choosing the steps, 7 runs (150 atoms): 960 to 3,632 s each on 32 vCPUs (AMD EPYC, Intel Xeon).", "r²SCAN+rVV10 single point in VASP, after a rough start in RPBE, 7 runs (150 atoms): 446 to 1,065 s each on 32 vCPUs (AMD EPYC, Intel Xeon).", "rev-vdW-DF2 single point in VASP, after a rough start in RPBE, 4 runs (150 atoms): 205 to 922 s each on 32 vCPUs (AMD EPYC, Intel Xeon).", "RPBE single point in VASP, after a rough start in RPBE, 4 runs (150 atoms): 233 to 656 s each on 32 vCPUs (AMD EPYC, Intel Xeon).", "HSE06-D3(BJ) single point in VASP, after a rough start in RPBE, 4 runs (150 atoms): 2,555 to 10,505 s each on 32 vCPUs (AMD EPYC)."]}